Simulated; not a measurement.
{"formula": "C11H15Cl2NO2", "space_group": "P2_1", "property": "orbital make-up of the electronic states", "method": {"name": "r²SCAN+rVV10, with Löwdin's projections of the states", "program": "our DFT code", "known_error": "In our tests on 61 crystals, our DFT code and VASP agreed within 0.05 eV on a centre and 1 point on a share nine times in ten, but another choice of orbitals often changes a share by 10 to 60% of itself, and typically moves a centre by 0.1 eV, or by 0.3 for an early metal's d and 0.7 for a metal's p."}, "notes": ["Our DFT code projects the states on free atoms' orbitals, made orthogonal by Löwdin's method, and our own script averages over energy, so counts and shares are approximate.", "A shell's centre is the mean energy of the middle 80% of its filled states, over all its element's atoms, and its marks are the means around their 10% and 90% points. Its count includes its share of the bonds, so a formally empty shell has one too.", "What a shell has below the lowest energy that is counted, as in the 2s bands of N, O and F, is left out, so its count can be short.", "Energies are from the valence-band top, and states are counted down to −12 eV. A shell may have gaps between its marks, so its centre is a mean and needn't be a level. Weight in a distant band can pull a mark far out, and the centre too.", "The shares of the highest filled and the lowest empty state are means over any states that are degenerate with them. Those within 0.3 eV can differ, since a flatter band nearby can outweigh that state.", "The rest of the states lies in shells that aren't named, such as most elements' outer s, or in no orbital, as between the atoms.", "The remaining notes are on the crystal's structure and ground state.", "In a crystal of molecules, the gap in r²SCAN+rVV10 was typically 35 to 45% narrower than by G₀W₀ in our tests."], "values": {"filled_shells": {"C 2p": {"electrons_per_atom": 2.8, "centre_eV": -4.51, "lower_mark_eV": -8.9, "upper_mark_eV": -1.1}, "H 1s": {"electrons_per_atom": 0.6, "centre_eV": -5.38, "lower_mark_eV": -9.6, "upper_mark_eV": -2.5}, "O 2p": {"electrons_per_atom": 4.7, "centre_eV": -3.73, "lower_mark_eV": -8.1, "upper_mark_eV": -0.8}, "N 2p": {"electrons_per_atom": 3.9, "centre_eV": -7.1, "lower_mark_eV": -9.1, "upper_mark_eV": -3.7}, "Cl 3p": {"electrons_per_atom": 5.4, "centre_eV": -1.49, "lower_mark_eV": -4.9, "upper_mark_eV": -0.4}}, "shares_within_0.3_eV_of_the_valence_band_top_percent": {"C 2p": 72, "Cl 3p": 22, "O 2p": 4, "H 1s": 1, "the rest": 1}, "shares_within_0.3_eV_of_the_conduction_band_bottom_percent": {"C 2p": 87, "H 1s": 2, "Cl 3p": 1, "O 2p": 1, "the rest": 9}, "shares_of_the_highest_filled_state_percent": {"C 2p": 75, "Cl 3p": 22, "O 2p": 1, "H 1s": 1, "the rest": 1}, "shares_of_the_lowest_empty_state_percent": {"C 2p": 89, "H 1s": 1, "the rest": 9}}, "structure": {"cell": {"a": 7.163, "b": 6.004, "c": 14.088, "beta": 88.39}, "sites": [["C", "2a", 0.0995, 0, 0.2049], ["C", "2a", 0.1154, 0.4812, 0.7873], ["C", "2a", 0.1347, 0.393, 0.6113], ["C", "2a", 0.182, 0.1972, 0.2564], ["C", "2a", 0.1753, 0.2501, 0.8207], ["C", "2a", 0.1823, 0.5307, 0.6868], ["C", "2a", 0.1831, 0.4477, 0.518], ["C", "2a", 0.2815, 0.6434, 0.5002], ["C", "2a", 0.2838, 0.7235, 0.6665], ["C", "2a", 0.333, 0.7819, 0.5737], ["C", "2a", 0.3729, 0.238, 0.8527], ["H", "2a", 0.0559, 0.2411, 0.6243], ["H", "2a", 0.0874, 0.9167, 0.0587], ["H", "2a", 0.0855, 0.1861, 0.8785], ["H", "2a", 0.1139, 0.3525, 0.2366], ["H", "2a", 0.1609, 0.8458, 0.2309], ["H", "2a", 0.157, 0.1788, 0.0784], ["H", "2a", 0.1438, 0.3401, 0.4602], ["H", "2a", 0.1607, 0.1285, 0.7633], ["H", "2a", 0.1658, 0.1732, 0.3327], ["H", "2a", 0.1752, 0.6062, 0.8342], ["H", "2a", 0.2999, 0.9624, 0.0993], ["H", "2a", 0.331, 0.2109, 0.2392], ["H", "2a", 0.3266, 0.8291, 0.7245], ["H", "2a", 0.4099, 0.9332, 0.5586], ["H", "2a", 0.4602, 0.544, 0.0824], ["O", "2a", 0.4068, 0.0488, 0.8977], ["O", "2a", 0.4895, 0.3827, 0.8378], ["N", "2a", 0.1628, 0.0154, 0.1028], ["Cl", "2a", 0.1963, 0.51, 0.0351], ["Cl", "2a", 0.3459, 0.7173, 0.3841]], "relaxed_in": "r²SCAN+rVV10", "starting_structure": "a measured one from the Crystallography Open Database"}, "ground_state": {"method": "r²SCAN+rVV10", "program": "our DFT code", "energy_above_hull_meV_per_atom": 144, "magnetic_order": "none"}, "notes_on_the_results": {"notes": ["The remaining notes are on the crystal's structure and ground state.", "Its volume ends 6% smaller than in the measured structure from which it began. The calculation leaves out thermal and zero-point expansion."]}, "run_times": {"this_property": ["Our DFT code, r²SCAN+rVV10 single point with density of states (62 atoms, 48 k-points, 288-point k-mesh for the density of states): 2.2 min on 16 vCPUs (AMD EPYC)."]}}